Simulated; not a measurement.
{"formula": "LaSbS3", "space_group": "Pnma", "property": "spin–orbit splittings at the band edges", "method": {"name": "r²SCAN with spin–orbit coupling", "program": "dft", "known_error": "In our tests on 11 semiconductors with no atom heavier than tellurium, r²SCAN's split-off energies were typically 5% under the measured ones (in Carrier and Wei, arXiv:cond-mat/0403409), while its gaps are usually too narrow, and its spin splittings have had only one test against measurement (Sakano et al., arXiv:1205.3005)."}, "notes": ["The bands, and so the gap, were made self-consistent with spin–orbit coupling, with no atom moved.", "The crystal has an inversion, which with time reversal keeps every level twofold, so no band's spins are split.", "Coordinates of k are in the reciprocal axes of the conventional cell.", "The remaining notes are on the crystal's structure and ground state.", "The gap in r²SCAN is typically 20 to 30% too narrow, by our tests."], "values": {"r²SCAN_gap_without_the_coupling_eV": 1.24, "r²SCAN_gap_with_the_coupling_eV": 1.2, "valence_top_at": "near k = (0.42, 0, 0)", "conduction_bottom_at": "near k = (0.17, 0, 0)", "valence_spin_splitting_meV": 0, "valence_spin_splitting_coefficient_α_eV_Å": 0, "conduction_spin_splitting_meV": 0, "conduction_spin_splitting_coefficient_α_eV_Å": 0}, "structure": {"cell": {"a": 7.821, "b": 4.18, "c": 14.53}, "sites": [["La", "4c", 0.0806, 0.25, 0.1468], ["Sb", "4c", 0.3846, 0.25, 0.9238], ["S", "4c", 0.1812, 0.25, 0.7982], ["S", "4c", 0.3257, 0.25, 0.512], ["S", "4c", 0.4689, 0.25, 0.1563]], "relaxed_in": "r²SCAN", "starting_structure": "a calculated one from the Alexandria database"}, "ground_state": {"method": "r²SCAN", "program": "dft", "energy_above_hull_meV_per_atom": 41, "magnetic_order": "none"}, "notes_on_the_results": {"notes": ["Without the coupling, neither edge is a threefold level that lies clear of the other bands, so no split-off energy is given."]}, "run_times": {"this_property": ["r²SCAN+SOC single point with band energies (20 atoms, 24 k-points, with a search for the band edges over many further k-points): 22 s on 16 vCPUs (AMD EPYC)."]}}